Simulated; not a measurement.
{"film": "amorphous Na₂Si₂O₅", "guest": "Sc", "method": "Plane-wave PAW DFT in our DFT code, at Γ, in fixed periodic cells with one added atom of the guest. Many starts were proposed by a learned potential, and r²SCAN found every structure here, with a cutoff of 330 eV, coarse grids and a held total spin. Energies are single points at those structures, with a free spin and the program's search for lower electronic states, in r²SCAN, r²SCAN+rVV10 and PBEsol at 570 eV, and in HSE06 and DD-PBE0 at 510 eV. (The cutoffs are smooth, and the program's warnings quote their upper ends, 10% higher.) Another method may prefer another site, spin or path than r²SCAN's. DD-PBE0 is PBE0 with 1/ε∞ of exact exchange, here 0.44. A full shell with a wide gap was tested for a magnetic state only in r²SCAN. There is no spin–orbit coupling, and no thermal or zero-point term. A cell's highest filled and lowest empty Kohn–Sham levels are given where they lie at the guest, shifted for its images, which can put them outside the gap.", "cells": "The film is modelled by 6 periodic cells, with no surface, which were chosen from 8 for a low energy, a wide gap and few dangling bonds. First the learned potential PET-MAD-S 1.6 quenched them from the melt at a median rate of about 70 K/ps, with springs to keep hot anions from pairing. r²SCAN, in an earlier build of our DFT code, then aged each by keeping whichever of over 100 local disturbances lowered it, and r²SCAN+rVV10 relaxed it to zero stress. This record uses 2 of them.", "check_against_measurements": "We found no measured energy of solution or charge level to check these against. Ten ions' bonds in silica, two silicate glasses and As₂Se₃ were a mean of 3.7% from those in X-ray absorption, and mostly too long, which missed our mark of 3%. The measured ions have compensating charges nearby, which these lack, and six are in a glass of another composition.", "known_errors": "Cells scatter by a median 0.14 eV, and in 10 trials another seed's first search moved the stablest energy by a mean of 0.15 eV (each about 6% of a typical one), and at worst by 0.65 eV. In cells four times as large, 9 energies at charge +1 moved by a mean of 0.02 eV (about 1%), 16 at +2 by 0.10 eV (2%), and 10 at higher charges by 0.25 eV (5%), and at worst by 0.53 eV. About a tenth of charged sites have a potential that is centred away from the guest, and can be further off. VASP's r²SCAN, at the same structures, differed from 21 energies of solution by a mean of 0.04 eV (1.5%). A search twice as hard found a site over 0.1 eV lower for 16 of 81 charges, and ended that much higher for 3. Real films have rarer and deeper sites, and other defects, than a few small cells do, and their density may differ.", "film_alone": {"atoms_in_a_cell": {"Na": 24, "O": 60, "Si": 24}, "density_g_per_cm3": 2.49, "r²SCAN_permittivity_at_Γ_as_a_median_of_three_cells": {"static": 5.92, "optical": 2.27}, "gap_at_Γ_eV": {"r²SCAN": 4.28, "r²SCAN+rVV10": 4.16, "PBEsol": 3.69, "HSE06": 5.36, "DD-PBE0": 8.0}}, "definitions": "An energy of solution is that of moving one atom from its own crystal (hcp Sc, relaxed in each semilocal method on a dense mesh), or from the vacuum, to the lowest site found in a cell. Any electrons go to or from the middle of that method's gap. A real contact sets another Fermi level, and each eV higher adds the charge × 1 eV, so a negative energy needn't mean that the metal dissolves. A charge is the whole cell's, and needn't be the guest's oxidation state. Its images are corrected by Kumagai and Oba's scheme. Charges from 0 to +3 were tried. A learned potential relaxed over 100 starts in a cell, in its voids and its bonds, and at each charge r²SCAN relaxed the lowest few and some others. In cell 1 r²SCAN also started from low sites found there for Ru, Ir and Al. In cell 2 r²SCAN also started from low sites found there for Mo, Ti and Ta. The guest replaces no atom, so a slow reaction with the film could end lower. A charge has values only if r²SCAN leaves no loose electron, hole or spin in the film in at least half of the cells, though the film's own bonds may take up or give a pair of electrons. A level under 0 or over the gap lies in a band. Two of the film's atoms count as bonded up to 0.33 Å over their covalent radii's sum, unless both are Si, Ge, B or P and they share two or more N, O or C neighbours. A bond is listed as broken or made only if their distance also changes by over 0.5 Å, and a metal's contacts with metals, Si or Ge aren't listed.", "references'_moments_μB": {"the_free_atom": 1.0, "an_atom_of_its_crystal": {"r²SCAN": 0.7, "r²SCAN+rVV10": 0.7, "PBEsol": 0.0}}, "methods_agree_on": {"the_sign_from_its_crystal": true, "the_sign_from_the_free_atom": true}, "doubts": ["Some of these results are doubtful; see the notes after them."], "notes_on_the_results": {"doubts": ["At charge 0 in cell 1, in r²SCAN, r²SCAN+rVV10, PBEsol, HSE06 and DD-PBE0, an electron lies in the film, away from the guest.", "At charge +1 in cell 1, in r²SCAN, r²SCAN+rVV10, PBEsol, HSE06 and DD-PBE0, an electron lies in the film, away from the guest.", "At charge +1 in cell 1, the program questions the state or energy in HSE06 and DD-PBE0 (gap_may_close).", "At charge +1, the cells' sites rank quite differently in DD-PBE0 than in r²SCAN, so the mean there is probably too high, and its levels unsure."]}, "run_times": ["the guest's starting places, by geometry alone, 2 runs: 8 to 11 s each on 4 vCPUs (AMD EPYC 9755).", "relaxations with a learned potential, and not DFT, 16 runs (109 atoms): 6 to 41 s each on one shared H100.", "relaxations at each charge, in r²SCAN at the searches' cutoff, in our DFT code, 2 runs (109 atoms): 90 to 93 s each on one H100.", "relaxations at each charge, in r²SCAN at the searches' cutoff, in our DFT code, 9 runs (109 atoms): 137 to 581 s each on 4 vCPUs (AMD EPYC 9755).", "single points in r²SCAN, then r²SCAN+rVV10, then PBEsol, with the search for lower states, in our DFT code, 10 runs (108 to 109 atoms): 43 to 343 s each on 8 vCPUs (AMD EPYC, AMD EPYC 9755).", "single points in HSE06, then DD-PBE0, with the search for lower states, in our DFT code, 2 runs (108 atoms): 13 to 14 s each on one H200.", "relaxations of the film with the guest taken out, in r²SCAN at the searches' cutoff, in our DFT code, 4 runs (108 atoms): 287 to 983 s each on 4 vCPUs (AMD EPYC 9755).", "single points in r²SCAN, with the search for lower states, in our DFT code, 4 runs (108 atoms): 112 to 241 s each on 8 vCPUs (AMD EPYC 9755).", "single points in HSE06, then DD-PBE0, with the search for lower states, in our DFT code, 8 runs (109 atoms): 15 to 39 s each on one H100.", "the free atom in r²SCAN, in our DFT code (1 atoms): 70 s on 8 vCPUs (AMD EPYC).", "the free atom in r²SCAN+rVV10, in our DFT code (1 atoms): 98 s on 8 vCPUs (AMD EPYC).", "the free atom in PBEsol, in our DFT code (1 atoms): 54 s on 8 vCPUs (AMD EPYC).", "the free atom in HSE06, in our DFT code (1 atoms): 101 s on 8 vCPUs (AMD EPYC).", "the free atom in DD-PBE0, in our DFT code (1 atoms): 325 s on 8 vCPUs (AMD EPYC).", "the guest's own crystal, relaxed in r²SCAN, in our DFT code (2 atoms): 36 s on 8 vCPUs (AMD EPYC).", "the guest's own crystal, relaxed in r²SCAN+rVV10, in our DFT code (2 atoms): 35 s on 8 vCPUs (AMD EPYC).", "the guest's own crystal, relaxed in PBEsol, in our DFT code (2 atoms): 18 s on 8 vCPUs (AMD EPYC)."]}